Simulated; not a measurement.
{"formula": "Ti6RuSi2", "space_group": "P-62m", "property": "electric field gradients and quadrupole couplings", "method": {"name": "r²SCAN", "program": "dft", "known_error": "In our tests on 74 crystals, none a known magnet or with a U, 83 quadrupole couplings lay typically 10% from the measured ones, but small ones can be far off, and in four salts with nearly degenerate d orbitals Fe's Mössbauer splittings were mostly 1.6 to 3 times too large."}, "notes": ["The gradients are for atoms at rest. Vzz is the tensor's principal value of largest size. A coupling is the size of eQVzz/h, for the isotope's tabulated quadrupole moment Q (Stone, IAEA, INDC(NDS)-0833, 2021). A site's number counts its element's sites in the structure's order."], "caution": "Some of these results are doubtful; see the notes after them.", "values": {"sites": {"Ti1": {"Vzz_1e21_V_per_m2": 2.7, "asymmetry": 0.98, "isotope": "49Ti", "quadrupole_coupling_size_MHz": 16.2, "highest_NQR_line_MHz": 3.1}, "Ti2": {"Vzz_1e21_V_per_m2": 1.32, "asymmetry": 0.5, "Vzz_axis": "at right angles to c", "isotope": "49Ti", "quadrupole_coupling_size_MHz": 7.87, "highest_NQR_line_MHz": 1.64}, "Ru": {"Vzz_1e21_V_per_m2": 12.3, "asymmetry": 0.04, "isotope": "101Ru", "quadrupole_coupling_size_MHz": 137, "highest_NQR_line_MHz": 41.0}, "Si": {"Vzz_1e21_V_per_m2": 4.96, "asymmetry": 0.01}}}, "structure": {"cell": {"a": 7.25, "c": 3.097}, "sites": [["Ti", "3f", 0.4054, 0, 0], ["Ti", "3g", 0.7321, 0, 0.5], ["Ru", "1a", 0, 0, 0], ["Si", "2d", "1/3", "2/3", 0.5]], "relaxed_in": "r²SCAN", "starting_structure": "a guess, made by putting other elements into a structure that a learned potential had relaxed, and scaling its cell"}, "ground_state": {"method": "r²SCAN", "program": "dft", "energy_above_hull_meV_per_atom": 109, "magnetic_order": "antiferromagnetic", "kind_of_order_is_decided_in_this_method": false}, "notes_on_the_results": {"notes": ["At Ru and Si, a coarser mesh of k-points may change the gradient by up to a quarter, or by 0.04 × 10²¹ V/m² where it is small.", "The gradients are those of the magnetic state, whose order, uneven filling of the orbitals or slight distortion can give a site a gradient or an asymmetry that the structure's symmetry forbids. Where it makes a site's atoms differ, the largest is given. Vzz runs from +1.26 to +1.32 at Ti2. An NQR line leaves out the hyperfine field of that order, which would split it.", "Where the asymmetry is near 1, Vzz's sign and axis say little.", "The remaining notes are on the crystal's structure and ground state.", "The magnetic order is undecided, since the lowest states are too close to rank with confidence. DFT often gives a metal weak moments that the real one lacks, so this one's may not be real."]}, "run_times": {"this_property": ["r²SCAN single point with electric field gradients, 2 runs (18 atoms, spin-polarised): 85 s (392 k-points) and 2.8 min (891 k-points) on 16 vCPUs (AMD EPYC)."]}}